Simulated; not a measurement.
{"formula": "CaIrGa", "space_group": "Imma", "property": "optical response and colour of a metal", "method": {"name": "r²SCAN", "program": "dft", "known_error": "In our tests on 21 metals, its reflectance near 633 nm missed the measured one by 4 percentage points in the median, but by 19 to 28 in copper, TiN and AuAl₂, and in an earlier test by 38 in VN."}, "notes": ["The spectrum is that of independent particles, without local fields or spin–orbit coupling. The free electrons' damping isn't calculated, but taken as 0.1 eV. The transitions between bands are smeared by 0.1 eV, and their lifetimes, which would smooth peaks and dips, are left out.", "A reflectance is a flat surface's at normal incidence, and the colour is that of its mirror reflection in daylight. They and ε are means over polarisations. The film is free-standing and has that mean ε, and the sunlight is AM1.5G. The sphere is far smaller than the wavelength, and a value for a range is a mean over photon energy.", "The lowest plasmon is taken as the first energy at which ε₁ rises through zero with an ε₂ under 2, or under 5 if that zero is sharp. The strongest peak of energy loss can lie far higher. Over 8 eV ε₁ often grazes zero, so the plasmon can be many eV wide, and another zero could have counted. Its energy hasn't been tested against measurement."], "caution": "The crystal's structure or ground state is in some doubt; see the notes after the results.", "structure": {"cell": {"a": 5.357, "b": 5.689, "c": 7.127}, "sites": [["Ca", "4e", 0, 0.25, 0.6362], ["Ir", "4a", 0, 0, 0], ["Ga", "4c", 0.25, 0.25, 0.25]], "relaxed_in": "r²SCAN", "starting_structure": "a calculated one from the Alexandria database"}, "values": {"unscreened_plasma_energy_of_free_electrons_eV": 5.1, "least_unscreened_plasma_energy_over_polarisations_eV": 3.73, "polarisation_of_plasmon_and_onset": "along c", "lowest_plasmon_eV": 14.2, "interband_onset_eV": null, "reflectance_percent": {"450 nm": 46, "550 nm": 50, "633 nm": 53, "650 nm": 55}, "permittivity_at_633_nm": {"ε1": -4.3, "ε2": 13}, "interband_ε2": {"0.5 eV": 62, "0.75 eV": 42, "1 eV": 24, "1.25 eV": 15, "1.5 eV": 14, "2 eV": 12, "3 eV": 8.3, "5 eV": 5.9}, "plasmonic_quality_−ε1/ε2_at_633_nm": 0.34, "colour_CIELAB": {"L*": 76, "a*": -1, "b*": 5, "C*": 5}, "sunlight_absorbed_by_an_opaque_piece_percent": 37, "daylight_through_a_10_nm_film_percent": 33, "width_of_hyperbolic_range_eV": 0.0, "absorption_of_a_small_sphere_in_water_um2_per_um3": {"400 to 700 nm": 24, "700 to 1350 nm": 5.5}, "mean_interband_ε2_from_800_to_2500_nm": 29}, "ground_state": {"method": "r²SCAN", "program": "dft", "energy_above_hull_meV_per_atom": 41, "magnetic_order": "none"}, "notes_on_the_results": {"notes": ["The free electrons' plasma energy is 5.10 eV (5.3 along a, 3.7 along b and 6.0 along c). The plasmon is given for light polarised along c, where the crystal conducts best. That polarisation's ε₁ first rises through zero at 4.81 eV, but with an ε₂ of 5.0 that is too damped to count as a plasmon. The lowest zero that is sharp, or has little loss, is the plasmon at 14.20 eV.", "For light polarised along c, the ε₂ of the transitions between bands is already over 1 at 0.3 eV, the lowest energy that is looked at, so no onset is given. A clear window, in which it stays under 1 just above the plasmon, is looked for only where the plasmon lies under 5 eV.", "At 633 nm, by axis, ε is −1.5 + 7.9i along a, −6.2 + 20i along b and −5.1 + 11i along c. Depending on the polarisation, it reflects 43% along a, 60% along b and 56% along c, a contrast of 17 points.", "The absorption of a small sphere of it in water has no strong, clear peak between 0.5 and 5 eV, but rises to 62 μm² per μm³ by 5 eV. The sphere's plasmon needs ε₁ near −3.5 and a small ε₂.", "From 2.58 eV to 5.32 eV, ε₁ is negative for one polarisation and positive for another, and that is the widest of several such stretches. But to count as hyperbolic it has to be larger in size than ε₂ in both, and no such range is 0.05 eV wide. Within that stretch it comes nearest at 3.01 eV, where ε is 2.9 + 7.9i along a, −0.66 + 9.4i along b and −3.0 + 8.1i along c.", "The remaining notes are on the crystal's structure and ground state.", "The crystal lies 41 meV per atom above another structure of this formula, one from OQMD in space group Pnma."]}, "run_times": {"this_property": ["r²SCAN single point with independent-particle optics (6 atoms, 8×8×8 k-mesh, 95 bands, k·p interpolation between the k-points): 66 s on 4 vCPUs (AMD EPYC)."]}}